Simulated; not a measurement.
{"formula": "TaSb", "space_group": "P4/nmm", "property": "optical response and colour of a metal", "method": {"name": "r²SCAN+rVV10", "program": "dft", "known_error": "In our tests on 21 metals, its reflectance near 633 nm missed the measured one by 4 percentage points in the median, but by 19 to 28 in copper, TiN and AuAl₂, and in an earlier test by 38 in VN."}, "notes": ["The spectrum is that of independent particles, without local fields or spin–orbit coupling. The free electrons' damping isn't calculated, but taken as 0.1 eV. The transitions between bands are smeared by 0.1 eV, and their lifetimes, which would smooth peaks and dips, are left out.", "A reflectance is a flat surface's at normal incidence, and the colour is that of its mirror reflection in daylight. They and ε are means over polarisations. The film is free-standing and has that mean ε, and the sunlight is AM1.5G. The sphere is far smaller than the wavelength, and a value for a range is a mean over photon energy. The dip is the lowest clear local minimum from 390 to 750 nm, and its place is only rough.", "The lowest plasmon is taken as the first energy at which ε₁ rises through zero with an ε₂ under 2, or under 5 if that zero is sharp. The strongest peak of energy loss can lie far higher. Over 8 eV ε₁ often grazes zero, so the plasmon can be many eV wide, and another zero could have counted. Its energy hasn't been tested against measurement."], "structure": {"origin_choice": 2, "cell": {"a": 3.542, "c": 6.553}, "sites": [["Ta", "2c", 0.25, 0.25, 0.1253], ["Sb", "2c", 0.25, 0.25, 0.6726]], "relaxed_in": "r²SCAN+rVV10", "starting_structure": "a calculated one from the Alexandria database"}, "values": {"unscreened_plasma_energy_of_free_electrons_eV": 3.61, "least_unscreened_plasma_energy_over_polarisations_eV": 3.05, "polarisation_of_plasmon_and_onset": "across c", "lowest_plasmon_eV": 19.14, "interband_onset_eV": null, "reflectance_percent": {"450 nm": 51, "550 nm": 55, "633 nm": 53, "650 nm": 53}, "permittivity_at_633_nm": {"ε1": 8.0, "ε2": 24}, "dip_in_reflectance": {"wavelength_nm": 400, "reflectance_percent": 50}, "interband_ε2": {"0.5 eV": 54, "0.75 eV": 53, "1 eV": 40, "1.25 eV": 32, "1.5 eV": 26, "2 eV": 24, "3 eV": 19, "5 eV": 16}, "colour_CIELAB": {"L*": 79, "a*": -3, "b*": 3, "C*": 4}, "sunlight_absorbed_by_an_opaque_piece_percent": 43, "daylight_through_a_10_nm_film_percent": 17, "width_of_hyperbolic_range_eV": 0.0, "absorption_of_a_small_sphere_in_water_um2_per_um3": {"400 to 700 nm": 11, "700 to 1350 nm": 4.5}, "mean_interband_ε2_from_800_to_2500_nm": 41}, "ground_state": {"method": "r²SCAN+rVV10", "program": "dft", "energy_above_hull_meV_per_atom": 101, "magnetic_order": "none"}, "notes_on_the_results": {"notes": ["The free electrons' plasma energy is 3.61 eV (3.9 across c and 3.1 along c). The plasmon is given for light polarised across c, where the crystal conducts best. That polarisation's ε₁ first rises through zero at 1.32 eV, but with an ε₂ of 31 that is too damped to count as a plasmon. The lowest zero that is sharp, or has little loss, is the plasmon at 19.14 eV.", "Up to 8 eV, the mean ε₂ of the transitions between bands has a local peak of 16 at 4.8 eV. For light polarised across c, the ε₂ of the transitions between bands is already over 1 at 0.3 eV, the lowest energy that is looked at, so no onset is given. A clear window, in which it stays under 1 just above the plasmon, is looked for only where the plasmon lies under 5 eV.", "At 633 nm, depending on the polarisation, it reflects 55% across c and 50% along c, a contrast of 5 points.", "The absorption of a small sphere of it in water has no strong, clear peak between 0.5 and 5 eV, but rises to 33 μm² per μm³ by 5 eV. The sphere's plasmon needs ε₁ near −3.5 and a small ε₂.", "From 0.41 eV to 1.32 eV, ε₁ is negative for one polarisation and positive for another, and that is the widest of several such stretches. But to count as hyperbolic it has to be larger in size than ε₂ in both, and no such range is 0.05 eV wide. Within that stretch it comes nearest at 0.49 eV, where ε is −17 + 72i across c and 11 + 50i along c.", "The remaining notes are on the crystal's structure and ground state.", "Spin–orbit coupling takes the ground state's density of states at the Fermi level from 0.25 to 0.17 per eV per atom."]}, "run_times": {"this_property": ["r²SCAN+rVV10 single point with independent-particle optics (4 atoms, 720 k-points, 180-point k-mesh for the optics, 64 bands, k·p interpolation between the k-points): 24 s on 4 vCPUs (AMD EPYC)."]}}